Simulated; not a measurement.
{"material": "amorphous Sc₀.₈Ho₀.₂O₁.₀₉N₀.₂₇ on monolayer WSe₂", "family": "amorphous insulators on monolayer channels", "design": {"channel": "WSe2", "host": "Sc", "guest": "Ho", "share": 0.2, "nitrogen": 0.2}, "what": "one periodic stack of amorphous Sc₀.₈Ho₀.₂O₁.₀₉N₀.₂₇ and monolayer WSe₂, with two interfaces", "formula": "Ho11Sc43W12H8N16O61Se24", "method": "A stack is periodic, with one perfect trigonal prismatic sheet of 12 formula units between the two faces of a film of the insulator. The film was melted and quenched alone by the learned potential PET-MAD, with every mass set to 25 u, and four hydrogens on each face, which extra anions balance (two H₂O in an oxide). Restraints kept it within 21 Å, the anions apart, and each hydrogen on an anion near its face. That potential, with D3's dispersion, laid the sheet on the film and set the stack's height. Then r²SCAN+rVV10 relaxed its atoms for up to about eight steps at Γ, and r²SCAN at one other k-point lined up the sheet and the film's middle by the potentials at their atoms. The insulator's edges are medians over 6 cells of the glass alone, which PET-MAD quenched and r²SCAN relaxed. They are from PBE0 with 1/ε∞ of exact exchange, in one snapshot of PET-MAD's zero-point and 300 K vibrations. The sheet is cut from the 2H crystal, as r²SCAN+rVV10 relaxes that. Its edges are the free sheet's in HSE06, each moved as spin–orbit coupling moves r²SCAN's. The code is our DFT code, but for the crystal, the spin–orbit shifts and the glass's ε∞, which are VASP's.", "check_against_measurements": {"summary": "This method failed its check, against 20 barriers for holes by photoemission on MoS₂ and WS₂ of one or more layers. A change of insulator was 1.31 eV off (root mean square), where 0.5 was allowed and predicting no change gives 1.28. The values were 1.0 eV off, and the worst, one each of TiO₂ and ZnO, 2.5 eV. Three changes of channel on silica were 0.95 eV off, against 0.57. Six conduction edges by internal photoemission were from 0.4 eV too low to 1.4 eV too high. These figures are from before hydrogen was tethered to the anions in the melt. The channel's gap, which the barrier for electrons subtracts, is unchecked, as are the density, the permittivity and the bonds.", "properties": {}}, "known_limit": "Where our DFT code holds a lanthanide's 4f shell in the core, it uses pslibrary's PAW files with an added f projector. That projector was set by agreement with VASP, so a repeat in VASP isn't wholly independent.", "caveats": ["The barriers rest on the dipoles of the film's faces, which the potential and the assumed amount of hydrogen set, and the standard errors leave that out. The potential feels no long-range field, and nothing keeps a film unpolarised. So a stack's barriers are for the film's middle, between faces whose own can differ by 2 eV. An insulator that is grown on a sheet may meet it quite differently, and its screening of the sheet's gap isn't included.", "A stack has a gap if r²SCAN gives it over 0.3 eV at its one k-point. The others are averaged in, and the mean is unsound if they are the majority.", "The learned potential treated Ho as Y. DFT has Ho with its 4f shell in the core, so the edges leave out any 4f levels.", "By our own rule, a cell is partly crystallised if its cations' strongest Bragg peak is over half a perfect crystal's. Glassy ones have 0.15 to 0.4 of it, and some lie between.", "The hybrid's gaps of these glasses can miss those of real films by about 2 eV either way. Silica's is 9.9 eV against a measured 8.9 (Afanas'ev and Stesmans, 2000).", "The quick quench leaves defects in some films, such as molecules of water, or silicon with under four anions."], "this_stack": {"electron_barrier_ev": 2.369, "hole_barrier_ev": 0.316, "r2scan_gap_at_one_k_point_ev": 1.185}, "mean_of_all_stacks": {"electron_barrier_ev": 2.282, "hole_barrier_ev": 0.401, "percent_with_a_gap": 100.0}, "partly_crystallised": false, "strongest_bragg_peak_of_the_cations": 0.415, "closest_pair_across_without_hydrogen": {"atoms": "Se–N", "angstrom": 3.2}, "hydrogens_on_no_anion": 0, "oxygens_with_two_or_more_hydrogens": 0, "quench_ps": 14.7, "structure_from_learned_potential": {"lattice_angstrom": [[11.424, 0.0, 0.0], [-5.712, 9.894, 0.0], [0.0, 0.0, 24.114]], "sites_fractional": [["W", 0.1568, 0.6676, 0.0629], ["Se", 0.8237, 0.331, 0.9942], ["Se", 0.8223, 0.3305, 0.1314], ["W", 0.3237, 0.9993, 0.0629], ["Se", 0.9901, 0.6652, 0.9935], ["Se", 0.9887, 0.6655, 0.1309], ["W", 0.156, 0.164, 0.0632], ["Se", 0.8234, 0.8322, 0.9936], ["Se", 0.8232, 0.8316, 0.1316], ["W", 0.3245, 0.4996, 0.0638], ["Se", 0.99, 0.1654, 0.994], ["Se", 0.9891, 0.163, 0.1321], ["W", 0.4911, 0.8332, 0.0623], ["Se", 0.1554, 0.4976, 0.9963], ["Se", 0.1567, 0.5012, 0.1315], ["W", 0.4889, 0.3302, 0.0628], ["Se", 0.1572, 0.9989, 0.9935], ["Se", 0.1564, 0.9977, 0.1322], ["W", 0.6567, 0.666, 0.0622], ["Se", 0.3224, 0.332, 0.9943], ["Se", 0.3227, 0.3311, 0.1323], ["W", 0.8222, 0.9982, 0.0629], ["Se", 0.4887, 0.6644, 0.9934], ["Se", 0.4923, 0.6681, 0.1313], ["W", 0.6554, 0.1637, 0.063], ["Se", 0.3234, 0.8321, 0.9936], ["Se", 0.3251, 0.8331, 0.1313], ["W", 0.8232, 0.4981, 0.0622], ["Se", 0.4899, 0.1649, 0.9937], ["Se", 0.4899, 0.1654, 0.1326], ["W", 0.9904, 0.8326, 0.0625], ["Se", 0.6557, 0.4976, 0.9936], ["Se", 0.6558, 0.4977, 0.1303], ["W", 0.9889, 0.3302, 0.0638], ["Se", 0.657, 0.9988, 0.9932], ["Se", 0.656, 0.998, 0.1327], ["O", 0.0458, 0.7882, 0.3491], ["Sc", 0.3989, 0.5316, 0.5088], ["Sc", 0.6467, 0.9573, 0.8052], ["Sc", 0.7855, 0.543, 0.7097], ["O", 0.5608, 0.0078, 0.7431], ["O", 0.6408, 0.6236, 0.2485], ["Sc", 0.944, 0.4038, 0.4858], ["O", 0.667, 0.3939, 0.7666], ["Ho", 0.9639, 0.5788, 0.5963], ["O", 0.4355, 0.8752, 0.6261], ["Ho", 0.9038, 0.1545, 0.5628], ["Sc", 0.0942, 0.8767, 0.6728], ["N", 0.9158, 0.0153, 0.7772], ["O", 0.3246, 0.6286, 0.5559], ["O", 0.3524, 0.5496, 0.2426], ["Sc", 0.4237, 0.4813, 0.3846], ["O", 0.8672, 0.703, 0.5702], ["O", 0.9956, 0.8378, 0.748], ["Sc", 0.4793, 0.3518, 0.7769], ["O", 0.3851, 0.558, 0.6563], ["Ho", 0.5292, 0.4781, 0.6254], ["Sc", 0.786, 0.9922, 0.3436], ["Sc", 0.9874, 0.3229, 0.3331], ["N", 0.0522, 0.0873, 0.5123], ["Sc", 0.2205, 0.1804, 0.5656], ["O", 0.6907, 0.9234, 0.4184], ["O", 0.6797, 0.0817, 0.5792], ["O", 0.4374, 0.3702, 0.3119], ["O", 0.7354, 0.448, 0.6386], ["O", 0.4983, 0.1313, 0.6389], ["O", 0.5896, 0.4089, 0.5455], ["O", 0.7732, 0.5546, 0.3384], ["N", 0.2477, 0.5477, 0.8702], ["O", 0.9585, 0.497, 0.7588], ["Sc", 0.8637, 0.9661, 0.4652], ["Sc", 0.7804, 0.8009, 0.6182], ["O", 0.5018, 0.9923, 0.39], ["O", 0.1327, 0.1521, 0.8558], ["O", 0.2596, 0.0433, 0.3855], ["O", 0.1598, 0.8519, 0.4871], ["Ho", 0.9841, 0.2127, 0.8184], ["O", 0.7956, 0.1737, 0.332], ["Ho", 0.114, 0.2592, 0.4469], ["O", 0.0947, 0.505, 0.6426], ["Sc", 0.1938, 0.574, 0.2574], ["Sc", 0.3614, 0.9381, 0.7882], ["N", 0.5637, 0.671, 0.3552], ["O", 0.4553, 0.8637, 0.8353], ["Ho", 0.5537, 0.8394, 0.5612], ["Sc", 0.4709, 0.2927, 0.4844], ["Sc", 0.3705, 0.1597, 0.3237], ["Sc", 0.1941, 0.4323, 0.5952], ["O", 0.219, 0.3977, 0.3505], ["Sc", 0.0989, 0.9951, 0.8003], ["O", 0.3364, 0.3557, 0.4557], ["N", 0.0644, 0.3488, 0.2538], ["O", 0.8089, 0.4838, 0.2419], ["O", 0.0334, 0.3933, 0.4148], ["O", 0.0628, 0.5968, 0.5105], ["Sc", 0.8016, 0.8001, 0.763], ["Sc", 0.2551, 0.8363, 0.329], ["N", 0.0835, 0.3031, 0.7386], ["O", 0.175, 0.0785, 0.7266], ["Sc", 0.0628, 0.9848, 0.3487], ["N", 0.3416, 0.1129, 0.5211], ["O", 0.2371, 0.8431, 0.7214], ["Sc", 0.3617, 0.1481, 0.6901], ["N", 0.2294, 0.7519, 0.41], ["O", 0.9814, 0.0914, 0.3872], ["Sc", 0.5185, 0.7053, 0.2784], ["O", 0.3387, 0.6506, 0.7421], ["N", 0.8787, 0.791, 0.4471], ["N", 0.4463, 0.9126, 0.5027], ["Sc", 0.0292, 0.7132, 0.4324], ["O", 0.0469, 0.5262, 0.3238], ["O", 0.7683, 0.168, 0.8175], ["Sc", 0.2645, 0.7167, 0.495], ["O", 0.846, 0.1617, 0.4768], ["O", 0.6576, 0.8739, 0.6507], ["Sc", 0.6343, 0.4487, 0.2824], ["O", 0.7752, 0.2234, 0.6923], ["O", 0.8386, 0.6479, 0.7993], ["Sc", 0.6968, 0.3858, 0.4006], ["O", 0.163, 0.8022, 0.6027], ["Sc", 0.545, 0.717, 0.7037], ["O", 0.8565, 0.5162, 0.4471], ["Sc", 0.3387, 0.9853, 0.4513], ["O", 0.961, 0.9375, 0.6426], ["Sc", 0.2042, 0.5683, 0.3857], ["O", 0.4377, 0.1464, 0.7728], ["Sc", 0.6129, 0.0335, 0.6599], ["N", 0.6141, 0.2366, 0.4599], ["Sc", 0.6718, 0.2187, 0.7619], ["N", 0.693, 0.6627, 0.6869], ["Sc", 0.0464, 0.7016, 0.772], ["O", 0.1769, 0.8738, 0.8237], ["Sc", 0.4873, 0.792, 0.3925], ["O", 0.2306, 0.051, 0.623], ["O", 0.3381, 0.7045, 0.3205], ["O", 0.096, 0.3614, 0.5231], ["Ho", 0.2495, 0.3312, 0.265], ["O", 0.9809, 0.6654, 0.6817], ["N", 0.3682, 0.6156, 0.4391], ["N", 0.4116, 0.3405, 0.6988], ["O", 0.8632, 0.8752, 0.3217], ["Ho", 0.0408, 0.8931, 0.54], ["O", 0.6102, 0.913, 0.2984], ["Sc", 0.583, 0.0765, 0.317], ["Sc", 0.963, 0.6288, 0.2935], ["O", 0.5928, 0.4784, 0.4278], ["Sc", 0.0303, 0.1154, 0.6987], ["O", 0.1882, 0.1201, 0.2923], ["O", 0.7833, 0.9154, 0.5447], ["O", 0.5824, 0.6479, 0.5489], ["O", 0.5949, 0.2685, 0.3263], ["O", 0.0814, 0.2305, 0.6238], ["Sc", 0.4124, 0.6619, 0.818], ["Sc", 0.7595, 0.7126, 0.37], ["N", 0.1451, 0.7292, 0.2518], ["Ho", 0.2653, 0.7084, 0.664], ["N", 0.617, 0.7742, 0.7836], ["Sc", 0.3528, 0.9826, 0.5811], ["O", 0.3383, 0.3815, 0.5701], ["O", 0.4037, 0.4725, 0.7957], ["Ho", 0.6616, 0.2742, 0.5797], ["O", 0.3931, 0.0131, 0.2894], ["Sc", 0.6381, 0.0722, 0.4605], ["Ho", 0.7311, 0.6068, 0.499], ["Sc", 0.9715, 0.3794, 0.7043], ["Sc", 0.2933, 0.4375, 0.7267], ["O", 0.8729, 0.362, 0.5641], ["H", 0.7032, 0.6679, 0.2185], ["H", 0.9956, 0.3063, 0.2227], ["H", 0.1761, 0.8023, 0.2222], ["H", 0.8218, 0.4455, 0.2084], ["H", 0.2506, 0.4738, 0.8928], ["H", 0.781, 0.5623, 0.8171], ["H", 0.185, 0.1817, 0.8894], ["H", 0.2192, 0.5976, 0.897]]}, "structure_after_r2scan": {"lattice_angstrom": [[11.424, 0.0, 0.0], [-5.712, 9.894, 0.0], [0.0, 0.0, 24.114]], "sites_fractional": [["W", 0.1422, 0.6669, 0.0516], ["Se", 0.8104, 0.3321, 0.9816], ["Se", 0.8075, 0.3311, 0.1198], ["W", 0.309, 0.9987, 0.0504], ["Se", 0.9764, 0.6656, 0.9811], ["Se", 0.9749, 0.6663, 0.1202], ["W", 0.1413, 0.1646, 0.0509], ["Se", 0.8087, 0.8321, 0.9808], ["Se", 0.8084, 0.8317, 0.1195], ["W", 0.3096, 0.5, 0.052], ["Se", 0.9756, 0.1667, 0.9815], ["Se", 0.9746, 0.1632, 0.1205], ["W", 0.4754, 0.8317, 0.0501], ["Se", 0.1415, 0.499, 0.9841], ["Se", 0.1429, 0.5008, 0.1216], ["W", 0.4756, 0.3315, 0.0505], ["Se", 0.1422, 0.9989, 0.9811], ["Se", 0.1421, 0.9979, 0.1199], ["W", 0.6416, 0.6651, 0.0501], ["Se", 0.3085, 0.3329, 0.9822], ["Se", 0.3088, 0.3312, 0.1206], ["W", 0.8087, 0.9988, 0.0503], ["Se", 0.474, 0.6642, 0.981], ["Se", 0.4776, 0.6673, 0.1203], ["W", 0.6415, 0.1649, 0.0502], ["Se", 0.3079, 0.8313, 0.9809], ["Se", 0.3105, 0.8335, 0.1201], ["W", 0.8094, 0.4992, 0.0504], ["Se", 0.4753, 0.1651, 0.9808], ["Se", 0.4754, 0.165, 0.1199], ["W", 0.9755, 0.832, 0.0503], ["Se", 0.6423, 0.4982, 0.9809], ["Se", 0.6421, 0.4984, 0.1193], ["W", 0.9756, 0.3315, 0.0522], ["Se", 0.642, 0.9985, 0.9807], ["Se", 0.6417, 0.9983, 0.1195], ["O", 0.0498, 0.778, 0.3513], ["Sc", 0.4068, 0.5298, 0.5107], ["Sc", 0.6563, 0.9673, 0.8108], ["Sc", 0.806, 0.5613, 0.7172], ["O", 0.5676, 0.0201, 0.7512], ["O", 0.6332, 0.6086, 0.2448], ["Sc", 0.9541, 0.401, 0.4894], ["O", 0.6762, 0.4073, 0.7671], ["Ho", 0.9848, 0.5912, 0.5995], ["O", 0.4308, 0.8745, 0.6281], ["Ho", 0.9032, 0.1537, 0.5652], ["Sc", 0.094, 0.8902, 0.6783], ["N", 0.9158, 0.0241, 0.7836], ["O", 0.3358, 0.6305, 0.5557], ["O", 0.3545, 0.5411, 0.2411], ["Sc", 0.4308, 0.4738, 0.3889], ["O", 0.8805, 0.7106, 0.5767], ["O", 0.9952, 0.8402, 0.7536], ["Sc", 0.4897, 0.3672, 0.7793], ["O", 0.3862, 0.5524, 0.6597], ["Ho", 0.5232, 0.4751, 0.6299], ["Sc", 0.7916, 0.9822, 0.3449], ["Sc", 0.9891, 0.312, 0.3361], ["N", 0.047, 0.0826, 0.5161], ["Sc", 0.2114, 0.1802, 0.5726], ["O", 0.6976, 0.9182, 0.4195], ["O", 0.687, 0.0845, 0.5904], ["O", 0.444, 0.3652, 0.3158], ["O", 0.7985, 0.4666, 0.6499], ["O", 0.4996, 0.134, 0.6475], ["O", 0.6092, 0.3983, 0.5583], ["O", 0.7741, 0.5469, 0.3419], ["N", 0.2097, 0.5047, 0.855], ["O", 0.953, 0.5006, 0.7663], ["Sc", 0.8643, 0.9588, 0.4699], ["Sc", 0.7818, 0.8026, 0.6197], ["O", 0.5028, 0.978, 0.3862], ["O", 0.1372, 0.1713, 0.8561], ["O", 0.2623, 0.0213, 0.3835], ["O", 0.1735, 0.8497, 0.4849], ["Ho", 0.9974, 0.2431, 0.8213], ["O", 0.7986, 0.1632, 0.3343], ["Ho", 0.1208, 0.2535, 0.4502], ["O", 0.1101, 0.5198, 0.6461], ["Sc", 0.1978, 0.5667, 0.26], ["Sc", 0.3721, 0.9563, 0.7948], ["N", 0.5691, 0.6633, 0.3573], ["O", 0.4607, 0.8687, 0.8413], ["Ho", 0.552, 0.8375, 0.5653], ["Sc", 0.4714, 0.2865, 0.4965], ["Sc", 0.3781, 0.1517, 0.3255], ["Sc", 0.2026, 0.442, 0.5979], ["O", 0.2246, 0.3887, 0.352], ["Sc", 0.0944, 0.0055, 0.8053], ["O", 0.3413, 0.3458, 0.4589], ["N", 0.0681, 0.3379, 0.2548], ["O", 0.8119, 0.4922, 0.2396], ["O", 0.0399, 0.385, 0.417], ["O", 0.0674, 0.6002, 0.5128], ["Sc", 0.8046, 0.8145, 0.7644], ["Sc", 0.2615, 0.8332, 0.3335], ["N", 0.0783, 0.3135, 0.7385], ["O", 0.169, 0.0881, 0.7329], ["Sc", 0.0682, 0.9764, 0.3513], ["N", 0.3286, 0.1036, 0.5268], ["O", 0.2742, 0.907, 0.7198], ["Sc", 0.3587, 0.1426, 0.6997], ["N", 0.2297, 0.736, 0.4103], ["O", 0.987, 0.0845, 0.3906], ["Sc", 0.5204, 0.6961, 0.2806], ["O", 0.3401, 0.6649, 0.7444], ["N", 0.8879, 0.7847, 0.4551], ["N", 0.4624, 0.9105, 0.4989], ["Sc", 0.0351, 0.7021, 0.4348], ["O", 0.0477, 0.5148, 0.325], ["O", 0.7778, 0.1818, 0.8224], ["Sc", 0.2735, 0.7183, 0.4946], ["O", 0.8419, 0.1667, 0.4808], ["O", 0.6492, 0.8657, 0.6549], ["Sc", 0.638, 0.4434, 0.2849], ["O", 0.772, 0.2299, 0.694], ["O", 0.8395, 0.659, 0.8075], ["Sc", 0.6873, 0.3766, 0.4039], ["O", 0.1646, 0.8155, 0.6043], ["Sc", 0.5428, 0.7105, 0.7071], ["O", 0.8509, 0.4948, 0.4516], ["Sc", 0.3565, 0.9981, 0.4538], ["O", 0.9498, 0.9425, 0.6544], ["Sc", 0.2097, 0.5576, 0.3863], ["O", 0.4467, 0.1626, 0.7826], ["Sc", 0.6071, 0.0243, 0.6667], ["N", 0.5692, 0.2067, 0.4513], ["Sc", 0.6787, 0.2294, 0.7668], ["N", 0.6965, 0.6609, 0.6896], ["Sc", 0.0422, 0.7077, 0.7835], ["O", 0.1801, 0.8787, 0.8273], ["Sc", 0.4923, 0.7853, 0.3956], ["O", 0.232, 0.0614, 0.631], ["O", 0.3428, 0.6953, 0.3214], ["O", 0.11, 0.3638, 0.5243], ["Ho", 0.2543, 0.3268, 0.2711], ["O", 0.0259, 0.6852, 0.6923], ["N", 0.3737, 0.6056, 0.4397], ["N", 0.4102, 0.3407, 0.7037], ["O", 0.8674, 0.8615, 0.3268], ["Ho", 0.0541, 0.8902, 0.5359], ["O", 0.6186, 0.9046, 0.2968], ["Sc", 0.5882, 0.0669, 0.3148], ["Sc", 0.9667, 0.6213, 0.2965], ["O", 0.6023, 0.4856, 0.4359], ["Sc", 0.0267, 0.1248, 0.7025], ["O", 0.1948, 0.1158, 0.2954], ["O", 0.7771, 0.9165, 0.5484], ["O", 0.5905, 0.6405, 0.5537], ["O", 0.6027, 0.263, 0.3243], ["O", 0.0855, 0.235, 0.6251], ["Sc", 0.4114, 0.6702, 0.8198], ["Sc", 0.7606, 0.702, 0.3778], ["N", 0.1458, 0.7168, 0.251], ["Ho", 0.258, 0.7295, 0.6741], ["N", 0.6163, 0.7799, 0.7863], ["Sc", 0.3527, 0.9942, 0.5907], ["O", 0.3461, 0.3803, 0.5726], ["O", 0.4142, 0.4895, 0.7961], ["Ho", 0.6909, 0.2833, 0.6032], ["O", 0.398, 0.0071, 0.2883], ["Sc", 0.6388, 0.0669, 0.4571], ["Ho", 0.7408, 0.5968, 0.5078], ["Sc", 0.9686, 0.3956, 0.7051], ["Sc", 0.2908, 0.4395, 0.7298], ["O", 0.8895, 0.3625, 0.569], ["H", 0.7184, 0.6671, 0.2269], ["H", 0.9893, 0.2943, 0.2276], ["H", 0.1827, 0.7983, 0.2252], ["H", 0.8316, 0.4562, 0.2072], ["H", 0.237, 0.4568, 0.8837], ["H", 0.779, 0.5728, 0.8245], ["H", 0.2103, 0.222, 0.8816], ["H", 0.1601, 0.5416, 0.8778]]}, "definitions": "The barrier for holes is the channel's valence edge less the insulator's, and that for electrons is the insulator's conduction edge less the channel's. By our own rule, the glass's valence edge passes over one filled level for every 20 anions, which in oxides usually puts it 0.2 to 0.7 eV under the highest, and with nitrogen can put it further. Its conduction edge passes over up to as many empty levels that are spread over fewer than ten atoms.", "run_times": ["r²SCAN and HSE06 on the channel in our DFT code, 2 runs (3 to 12 atoms): 24 to 45 s each on 16 vCPUs (AMD EPYC, Intel Xeon).", "melt, quench and vibrations of the glass with PET-MAD, 6 runs (106 atoms): 2,029 to 2,406 s each on 4 vCPUs (AMD EPYC).", "r²SCAN relaxation of the glass in our DFT code, 6 runs (106 atoms): 216 to 1,196 s each on 16 vCPUs (AMD EPYC, Intel Xeon).", "levels of the glass in our DFT code, once with HSE06 and twice with dielectric-dependent PBE0, 6 runs (106 atoms): 260 to 444 s each on 16 vCPUs (AMD EPYC).", "melt and quench of the film with PET-MAD, 16 runs (139 atoms): 805 to 3,148 s each on 4 vCPUs (AMD EPYC, Intel Xeon).", "relaxation of the sheet on the film with PET-MAD and D3, 16 runs (175 atoms): 411 to 931 s each on 4 vCPUs (AMD EPYC).", "r²SCAN+rVV10 relaxation of the stack in our DFT code, 16 runs (175 atoms): 119 to 485 s each on 16 vCPUs (AMD EPYC, Intel Xeon)."]}